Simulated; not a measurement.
{"formula": "CdZnS2", "space_group": "Cm", "property": "elastic stiffness", "method": {"name": "r²SCAN, from the stresses under strains of about 1% with the atoms relaxed, at 0 K", "program": "dft", "known_error": "In our tests of r²SCAN on semiconductors and insulators without moments, the bulk modulus was typically 6% from the measured one (167 crystals), and the shear modulus 4%, mostly too high (57)."}, "notes": ["The constants are the independent ones, in Voigt's notation, with x along a and y in the plane of a and b.", "The first three moduli are a polycrystal's, as Hill's means of Reuss's and Voigt's bounds, and they give the sound speeds and the Debye temperature. The hydrostatic bulk modulus is a single crystal's, in the limit of zero pressure. The minimum conductivity is Cahill's estimate of what vibrations alone would carry in the same solid fully disordered, at high temperature, and isn't the crystal's.", "An elastically stable crystal can still have unstable vibrations.", "The remaining notes are on the crystal's structure and ground state.", "The gap in r²SCAN is typically 20 to 30% too narrow, by our tests."], "values": {"bulk_modulus_GPa": 68.5, "shear_modulus_GPa": 24.5, "young_modulus_GPa": 65.7, "poisson_ratio": 0.34, "elastically_stable": true, "elastic_constants_GPa": {"C11": 115, "C12": 40.0, "C13": 51.6, "C22": 106, "C23": 54.8, "C33": 104, "C44": 30.3, "C55": 26.4, "C66": 17.9, "C15": 3.2, "C25": 7.9, "C35": -11.7, "C46": 8.1}, "density_g_per_cm3": 4.51, "hydrostatic_bulk_modulus_GPa": 68.5, "bulk_modulus_bounds_GPa": [68.5, 68.6], "shear_modulus_bounds_GPa": [22.2, 26.8], "universal_anisotropy_index": 1.0, "bulk_over_shear_modulus": 2.8, "young_moduli_along_x_y_z_GPa": [84.9, 68.5, 56.3], "linear_compressibilities_along_x_y_z_per_TPa": [4.92, 5.37, 4.31], "longitudinal_sound_speed_km_per_s": 4.74, "transverse_sound_speed_km_per_s": 2.33, "mean_sound_speed_km_per_s": 2.62, "debye_temperature_K": 277, "minimum_lattice_thermal_conductivity_W_per_m_K": 0.66}, "structure": {"cell": {"a": 13.169, "b": 3.954, "c": 6.942, "beta": 99.64}, "sites": [["Cd", "2a", 0, 0, 0], ["Cd", "2a", 0.2431, 0, 0.7322], ["Zn", "2a", 0.4918, 0, 0.4828], ["Zn", "2a", 0.7483, 0, 0.245], ["S", "2a", 0.1955, 0, 0.0718], ["S", "2a", 0.4381, 0, 0.7856], ["S", "2a", 0.6717, 0, 0.5258], ["S", "2a", 0.9286, 0, 0.3181]], "relaxed_in": "r²SCAN", "starting_structure": "a calculated one from the Alexandria database"}, "ground_state": {"method": "r²SCAN", "program": "dft", "energy_above_hull_meV_per_atom": 14, "magnetic_order": "none"}, "notes_on_the_results": {"notes": ["The remaining notes are on the crystal's structure and ground state.", "Another structure of this formula, one built by analogy in space group I-42d, lies 6 meV per atom below the crystal."]}, "run_times": {"this_property": ["r²SCAN relaxation in a fixed cell for the elastic constants, 9 runs (8 atoms, 120 k-points): from 9 s to 15 s (both of those: 4 steps) on 16 vCPUs (AMD EPYC), summing to 1.9 min."]}}